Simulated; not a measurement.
{"formula": "Hf3Ni3Bi4", "space_group": "I-43d", "property": "Bader charges", "method": {"name": "r²SCAN, with Bader's analysis of the density", "program": "our DFT code", "known_error": "In our tests on over 100 crystals, our DFT code's and VASP's mean charges of an element differed by 0.01 e in the median, and by about 0.3 e at most, in perchlorates, where our DFT code's match a calculation with all the electrons."}, "notes": ["A Bader charge is not an oxidation state: in a salt it's usually smaller, and in an alloy it also counts how the atoms share the space.", "Our own script averages the atoms' charges, and gives any maximum of the density on a bond between two like atoms of a non-metal or metalloid to those atoms.", "The values leave out spin–orbit coupling.", "The remaining notes are on the crystal's structure and ground state.", "With spin–orbit coupling a gap in r²SCAN is usually too narrow, so it needn't be nearer the real one than the gap without."], "caution": "The crystal's structure or ground state is in some doubt; see the notes after the results.", "structure": {"cell": {"a": 9.269}, "sites": [["Hf", "12a", 0.375, 0, 0.25], ["Ni", "12b", 0.875, 0, 0.25], ["Bi", "16c", 0.0843, 0.0843, 0.0843]], "relaxed_in": "r²SCAN", "starting_structure": "a calculated one from the Open Quantum Materials Database"}, "values": {"mean_charges_e": {"Hf": 1.56, "Ni": -0.83, "Bi": -0.55}, "mean_basin_volumes_Å3": {"Hf": 15.8, "Ni": 15.7, "Bi": 26.1}}, "ground_state": {"method": "r²SCAN", "program": "our DFT code", "energy_above_hull_meV_per_atom": 110, "magnetic_order": "none"}, "notes_on_the_results": {"notes": ["The remaining notes are on the crystal's structure and ground state.", "The ground state's band edges weren't searched for again with spin–orbit coupling, so its gap with that may be too wide.", "Spin–orbit coupling narrows the gap in r²SCAN little, if at all. In our tests on such compounds of Pb, Bi or Po, that gap was typically 20 to 30% narrower than HSE06's, which may itself be too wide."]}, "run_times": {"this_property": ["Our DFT code, r²SCAN single point with Bader charges (20 atoms, 5×5×5 k-mesh): 1.9 min on 4 vCPUs (Intel Xeon)."]}}